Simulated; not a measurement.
{"formula": "C21H16N2O", "space_group": "Cc", "property": "band gap", "method": {"name": "HSE06, without phonons or spin–orbit coupling, but for the values that name the coupling", "program": "dft", "known_error": ""}, "notes": ["Coordinates of k are in the reciprocal axes of the conventional cell."], "values": {"band_gap_eV": 2.24, "gap_type": "direct", "valence_top_at": "zone-boundary point k = (0.5, 0.5, 0)", "conduction_bottom_at": "zone-boundary point k = (0.5, 0.5, 0)", "least_direct_gap_eV": 2.24, "band_gap_with_spin_orbit_eV": 2.24}, "structure": {"cell": {"a": 32.643, "b": 4.624, "c": 9.741, "beta": 100.5}, "sites": [["C", "4a", 0, 0.0022, 0], ["C", "4a", 0.0148, 0.4385, 0.2032], ["C", "4a", 0.0397, 0.0948, 0.05], ["C", "4a", 0.0472, 0.3147, 0.1528], ["C", "4a", 0.1225, 0.1754, 0.8366], ["C", "4a", 0.1304, 0.3863, 0.9398], ["C", "4a", 0.1552, 0.0414, 0.7875], ["C", "4a", 0.1714, 0.4571, 0.9972], ["C", "4a", 0.1962, 0.1157, 0.8438], ["C", "4a", 0.2042, 0.32, 0.9507], ["C", "4a", 0.2603, 0.1388, 0.7507], ["C", "4a", 0.3171, 0.3175, 0.5526], ["C", "4a", 0.3245, 0.101, 0.6581], ["C", "4a", 0.3495, 0.4392, 0.5027], ["C", "4a", 0.3642, 0.0044, 0.7063], ["C", "4a", 0.3912, 0.349, 0.5518], ["C", "4a", 0.3986, 0.1227, 0.6548], ["C", "4a", 0.4248, 0.4688, 0.5015], ["C", "4a", 0.4394, 0.0295, 0.7031], ["C", "4a", 0.4656, 0.3755, 0.5497], ["C", "4a", 0.4731, 0.1512, 0.6537], ["H", "4a", 0.0204, 0.3915, 0.7814], ["H", "4a", 0.0658, -0.0029, 0.0123], ["H", "4a", 0.0788, 0.3858, 0.1915], ["H", "4a", 0.0907, 0.1163, 0.7923], ["H", "4a", 0.1048, 0.4947, 0.9753], ["H", "4a", 0.1492, 0.1193, 0.2052], ["H", "4a", 0.178, 0.3821, 0.5793], ["H", "4a", 0.2284, 0.2341, 0.274], ["H", "4a", 0.236, 0.3678, 0.9986], ["H", "4a", 0.2914, 0.239, 0.2295], ["H", "4a", 0.2854, 0.3794, 0.5103], ["H", "4a", 0.3436, 0.3954, 0.9223], ["H", "4a", 0.3698, 0.1633, 0.2852], ["H", "4a", 0.4192, 0.3604, 0.9238], ["H", "4a", 0.445, 0.1413, 0.2808], ["H", "4a", 0.4942, 0.3317, 0.9226], ["O", "4a", 0.2608, 0.4069, 0.7508], ["N", "4a", 0.2295, 0.0177, 0.2934], ["N", "4a", 0.2907, 0.0234, 0.2077]], "relaxed_in": "r²SCAN+rVV10", "starting_structure": "a measured one from the Crystallography Open Database"}, "ground_state": {"method": "r²SCAN+rVV10", "program": "dft", "energy_above_hull_meV_per_atom": 152, "band_gap_eV": 1.7, "magnetic_order": "none"}, "notes_on_the_results": {"notes": ["Spin–orbit coupling doesn't change the gap in r²SCAN on this structure, and so is taken not to change HSE06's.", "The remaining notes are on the crystal's structure and ground state.", "Its volume ends 6% smaller than in the measured structure from which it began. The calculation leaves out thermal and zero-point expansion."]}, "run_times": {"this_property": ["HSE06 single point with band energies (80 atoms, 15 k-points, bands at 2 k-points): 71 s on 32 vCPUs (Intel Xeon).", "r²SCAN single point, 2 runs (80 atoms): 10 s (15 k-points) and 40 s (60 k-points) on 16 vCPUs.", "r²SCAN single point with band energies, 2 runs (80 atoms, 15 k-points): 18 s (bands at 36 k-points) and 52 s (bands at 26 k-points) on 16 vCPUs.", "r²SCAN+SOC single point with band energies (80 atoms, 15 k-points, with a search for the band edges over many further k-points): 2.6 min on 16 vCPUs (AMD EPYC).", "Together these used 1.9 vCPU-hours.", "Of these, the runs added for a study of the band edges with spin–orbit coupling (methods run: r²SCAN, r²SCAN+SOC) used 74 vCPU-minutes.", "A calculation may also rest on runs that weren't added for it."]}}